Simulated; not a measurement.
{"formula": "HgCd2Se3", "space_group": "Cc", "property": "self-trapping of a carrier as a small polaron", "of": {"carrier": "hole"}, "method": {"name": "r²SCAN+rVV10 supercell at one k-point, searched from several distortions in PBEsol, with the carrier's self-interaction avoided by taking its energy from an orbital of the distorted, neutral cell and its forces from a run with a twentieth of it", "program": "VASP 6.6.1, with our DFT code for the permittivities", "known_error": "In 34 cases in oxides and halides, of which only three were free holes, it agreed with measurement on whether a carrier traps itself."}, "notes": ["A starting distortion around a single atom was calculated for Se, and for no other element.", "Only a few of the crystal's bonds and sites were distorted, so a trap elsewhere isn't ruled out.", "The values leave out spin–orbit coupling.", "The remaining notes are on the crystal's structure and ground state.", "With spin–orbit coupling a gap in r²SCAN+rVV10 is usually too narrow, so it needn't be nearer the real one than the gap without."], "caution": "The crystal's structure or ground state is in some doubt; see the notes after the results.", "structure": {"cell": {"a": 7.488, "b": 12.97, "c": 7.495, "beta": 109.52}, "sites": [["Hg", "4a", 0, 0.0839, 0], ["Cd", "4a", 0.0005, 0.25, 0.5007], ["Cd", "4a", 0.4986, 0.083, 0.5007], ["Se", "4a", 0.3732, 0.4159, 0.1234], ["Se", "4a", 0.3744, 0.2486, 0.627], ["Se", "4a", 0.3773, 0.0836, 0.127]], "relaxed_in": "r²SCAN+rVV10", "starting_structure": "a calculated one from the Alexandria database"}, "values": {"trapping_energy_eV": 0.0}, "ground_state": {"method": "r²SCAN+rVV10", "program": "our DFT code", "energy_above_hull_meV_per_atom": 12, "magnetic_order": "none"}, "notes_on_the_results": {"notes": ["The supercell has 48 atoms, and its images lie 11.4 Å apart. In that cell, at one mean-value k-point, away from Γ, VASP relaxed four starting distortions with PBEsol, in which none bound the hole, and then the likeliest of them with r²SCAN+rVV10. In r²SCAN+rVV10, at that k-point, the undistorted cell's highest filled orbital is 78% on Se, 12% on Hg and 10% on Cd, counting only what lies within spheres about the atoms.", "No self-trapped hole was found. From the likeliest starting structure it spread too far to count as localised in both functionals, even when the forces that it exerts on the atoms were artificially increased. So the trapping energy is given as 0. A large polaron, wider than the cell, isn't ruled out.", "The remaining notes are on the crystal's structure and ground state.", "In r²SCAN+rVV10, a gap as narrow as this crystal's is often half the real one, or less."]}, "run_times": {"this_property": ["Our DFT code, r²SCAN single point, 2 runs (12 atoms): 16 s (3×3×3 k-mesh) and 46 s (5×5×5 k-mesh) on 4 vCPUs (AMD EPYC).", "Our DFT code, r²SCAN single point with band energies (12 atoms, 84 k-points, bands at 136 k-points): 34 s on 16 vCPUs (AMD EPYC).", "Our DFT code, r²SCAN single point with band energies (12 atoms, 84 k-points, bands at 5 k-points): 34 s on 4 vCPUs (AMD EPYC).", "Our DFT code, r²SCAN DFPT permittivity and Born charges with their ground state (12 atoms, 3×3×3 k-mesh): 4.6 min on 16 vCPUs (AMD EPYC).", "Our DFT code, r²SCAN DFPT Γ-point phonons with their ground state (12 atoms, 3×3×3 k-mesh): 34 min on 16 vCPUs (AMD EPYC)."]}}